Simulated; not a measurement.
{"property": "binding energies and charge levels of a defect pair", "host": "β-Ga₂O₃", "formula": "Ga2O3", "space_group": "C2/m", "defect": "Ca on a site of Ga next to an interstitial H", "symbol": "Ca_Ga–H_i", "method": "The defects' values and the gaps are calculated by DFT, and not measured. The main ones are the hybrid HSE06's, with PBE0's and r²SCAN's beside them where those were obtained. The program is the DFT code, a plane-wave PAW code, at 420 eV, with one mean-value k-point in each supercell. In every functional the cell is held at r²SCAN's lattice, and the host's sites and the distances between them are r²SCAN's. At each charge r²SCAN relaxed many starts in the small cell (sites, bonds made or broken, spins and random moves), and the best of those in the main cell. HSE06 then relaxed the best few at the charges that might be stable, with further starts where a carrier might settle on one atom. PBE0, whose gap is wider, relaxed HSE06's lowest states again. Charged cells have Kumagai and Oba's correction (Phys. Rev. B 89, 195205), by our own code, with the static permittivity. Band edges are the perfect crystal's in the same functional, a hybrid's from a coarse mesh plus r²SCAN's change to a fine one, and they aren't shifted to the measured gap. As a check of the size, r²SCAN's lowest structures were relaxed again in the large cell. There is no spin–orbit coupling, dispersion term or vibrational energy. Each run's spin is collinear and fixed. Open shells with no net spin were tried only on dangling bonds in a covalent crystal, or where some moments had turned over by themselves. Holes on separate anions were mostly tried only with parallel spins, so their net spin is undecided.", "known_error": "Against 60 measured levels of pairs, most of them in Si and none a deep one in an oxide, this method's HSE06 missed by 0.09 eV on average and by at most 0.42, so close levels or spins may be in the wrong order, and 14 of the 60 came out metastable or at or beyond a band's edge. Against 18 measured binding energies HSE06 missed by 0.21 eV on average and by at most 0.74, nearly always binding too strongly. Other functionals' values weren't checked against measurements. Levels in wide-gap oxides and nitrides are probably less sure, since they move with the share of exact exchange. The large cell moved about 95% of r²SCAN's levels and bindings by 0.09 eV or less, though it tends to move a layered host's further. Searching 61 defects again, with three times the random moves, found a lower state in HSE06 for 5 of them, by 0.2 to 0.5 eV, and at 7 of 183 stable charges.", "definitions": "The two parts are nearest neighbours of their kinds of site, and an interstitial lies beside its partner or on an atom beside it. A binding energy is the separate parts' energy less the pair's, so it's positive where they attract. At a fixed charge the parts share it in the cheapest way that their counted states allow, which may leave a hole (h⁺) or an electron (e⁻) to the crystal. At a given Fermi level each has its own stable charge, and electrons come and go at that level. A neutral defect is the lowest of its neutral state and its charged ones with their carriers given to the crystal, at the band's edge or self-trapped. Each charge has the lowest sites, shape and spin that were found for it, so a level may join states on unlike sites. Levels are thermodynamic. Stable charges, structures and unlabelled values are HSE06's. A level at or just beyond an edge is of a localised state, and may lie inside the real gap, above all where HSE06's is too narrow. Another functional's values are for the same charges, from its own valence band, and may lie outside its own gap. They're left out where no such state was obtained in it, or its lowest isn't counted. A state isn't counted if a carrier has over 30% of its weight spread on the far half of the atoms, so shallow, hydrogen-like levels are missing, and such a donor or acceptor shows as charged across the gap. Nor is one in which the host breaks down at an extreme charge, by joining its anions with more holes than the parts bring or by further atoms leaving their sites, though most that have a milder charge's shape do count, as do most pairs with v_O at +2. Such states weren't searched in full. A state's energy is its cell's less the perfect cell's, with its electrons exchanged at the valence band's top and no reservoir for its atoms. Its nearest atoms are in Å from its middle. An atom's moment is the spin in its share of the cell, which can be a neighbour's dangling bond's. A small v is a vacancy.", "band_gap_eV": {"HSE06": 4.18, "PBE0": 4.9, "r2SCAN": 3.03}, "binding_energies": {"at_fixed_charge": [{"reaction": "Ca_Ga(0) + H_i(+1) → Ca_Ga–H_i(+1)", "binding_eV": {"HSE06": 0.52, "PBE0": 0.53, "r2SCAN": 0.53, "r2SCAN_in_the_large_cell": 0.56}}, {"reaction": "Ca_Ga(-1) + H_i(+1) → Ca_Ga–H_i(0)", "binding_eV": {"HSE06": 0.81, "PBE0": 0.81, "r2SCAN": 0.81, "r2SCAN_in_the_large_cell": 0.82}}], "by_fermi_level_in_HSE06": [{"fermi_level": "the host's own trapped hole's", "reaction": "Ca_Ga(+1) + H_i(+1) + e⁻ → Ca_Ga–H_i(+1)", "binding_eV": {"HSE06": 0.31}}, {"fermi_level": "mid-gap", "reaction": "Ca_Ga(-1) + H_i(+1) → Ca_Ga–H_i(0)", "binding_eV": {"HSE06": 0.81}}, {"fermi_level": "the conduction band's bottom", "reaction": "Ca_Ga(-1) + H_i(+1) → Ca_Ga–H_i(0)", "binding_eV": {"HSE06": 0.81}}], "between_neutral_defects_in_HSE06": {"binding_eV": {"HSE06": 4.23}, "with_their_carriers_in_the_crystal": ["H_i(+1)"]}}, "stable_charges_in_HSE06": [1, 0], "charge_transition_levels": [{"transition": "(+1/0)", "above_valence_band_eV": {"HSE06": 0.48, "PBE0": 0.86, "r2SCAN": -0.08, "r2SCAN_in_the_large_cell": -0.05}, "below_conduction_band_in_HSE06_eV": 3.71}], "parts_alone": {"Ca_Ga": {"stable_charges_in_HSE06": [1, 0, -1], "charge_transition_levels": [{"transition": "(+1/0)", "above_valence_band_eV": {"HSE06": 0.45, "PBE0": 0.83, "r2SCAN": -0.67, "r2SCAN_in_the_large_cell": -0.66}, "below_conduction_band_in_HSE06_eV": 3.74}, {"transition": "(0/-1)", "above_valence_band_eV": {"HSE06": 0.77, "PBE0": 1.15, "r2SCAN": 0.2, "r2SCAN_in_the_large_cell": 0.21}, "below_conduction_band_in_HSE06_eV": 3.42}]}, "H_i": {"stable_charges_in_HSE06": [1], "charge_transition_levels": [], "levels_at_or_just_beyond_an_edge_in_HSE06": [{"transition": "(+1/-1)", "above_valence_band_eV": {"HSE06": 4.4, "PBE0": 4.79, "r2SCAN": 3.47, "r2SCAN_in_the_large_cell": 3.46}, "below_conduction_band_in_HSE06_eV": -0.21, "below_conduction_band_in_PBE0_eV": 0.12}]}}, "states": [{"method": "HSE06", "charge": 1, "stable_for_fermi_levels_eV": [0.0, 0.48], "net_spin_μB": 1, "structure": "One H lies between the sites, with 1 O at 0.99 Å. One Ca lies on a 6-fold site of Ga, with 6 O at 2.14 to 2.31 Å. Those two atoms are 3.09 Å apart. Its largest moments, in μB, are 0.85 on O.", "energy_eV": {"HSE06": 1947.554}, "of_which_Kumagai_Oba_correction_eV": 0.184, "nearest_atoms": ["H 0.69 1.12 -0.81", "Ca -0.69 -1.12 0.81", "O -0.16 0.69 -0.52", "O 2.04 1.82 -1.42", "O -2.80 -1.16 0.47", "O 1.37 -1.16 1.66", "Ga -0.90 0.39 -2.24", "O -0.83 0.54 2.34", "O -0.82 -2.84 2.33", "O -0.29 -2.99 -0.48", "Ga 2.63 1.90 0.35", "Ga -0.74 2.01 1.00", "O 1.22 1.91 1.57", "O -0.38 3.45 -0.23", "Ga 2.45 0.33 -2.65", "O 0.54 0.35 -3.37"], "next_state_found": {"method": "HSE06", "higher_by_eV": {"HSE06": 0.72}, "net_spin_μB": 1, "structure": "One Ca lies 0.58 Å from a 4-fold site of Ga, with 6 O at 2.07 to 2.84 Å and 1 H at 2.55 Å. One H lies between the sites, with 1 O at 0.97 Å. Those two atoms are 2.55 Å apart. Its largest moments, in μB, are 0.54 on O and 0.45 on O."}}, {"method": "HSE06", "charge": 0, "stable_for_fermi_levels_eV": [0.48, 4.18], "net_spin_μB": 0, "structure": "One H lies between the sites, with 1 O at 0.99 Å. One Ca lies on a 6-fold site of Ga, with 6 O at 2.15 to 2.33 Å. Those two atoms are 3.11 Å apart.", "energy_eV": {"HSE06": 1948.031}, "of_which_Kumagai_Oba_correction_eV": 0, "nearest_atoms": ["H 0.68 1.14 -0.80", "Ca -0.68 -1.14 0.80", "O -0.16 0.71 -0.51", "O 2.05 1.85 -1.40", "O -2.81 -1.14 0.51", "O -0.21 -2.92 -0.36", "O 1.37 -1.12 1.70", "Ga -0.91 0.39 -2.22", "O -0.82 -2.82 2.38", "O -0.82 0.56 2.36", "Ga 2.63 1.92 0.37", "Ga -0.73 2.01 1.02", "O 1.22 1.93 1.59", "O -0.38 3.46 -0.22", "O 0.54 0.37 -3.34", "Ga 2.46 0.35 -2.63"], "next_state_found": {"method": "HSE06", "higher_by_eV": {"HSE06": 0.22}, "net_spin_μB": 0, "structure": "One Ca lies on a 6-fold site of Ga, with 6 O at 2.17 to 2.33 Å and 1 H at 2.55 Å. One H lies between the sites, with 1 O at 1.03 Å. Those two atoms are 2.55 Å apart."}}], "search": {"charges_tried": [-2, -1, 0, 1, 2], "r2SCAN_relaxations_in_the_small_cell": 353, "r2SCAN_relaxations_in_the_main_cell": 25, "HSE06_relaxations": 15}, "host_crystal": {"lattice": "relaxed in r²SCAN", "primitive_cell_Å": ["0.0000 3.0389 0.0000", "-1.3883 0.0000 5.6397", "6.1273 -1.5195 0.0024"], "atoms_Å": ["Ga 0.7000 0.0000 1.6630", "Ga 4.0390 1.5195 3.9792", "Ga 3.9246 0.0000 1.0480", "Ga 0.8144 1.5195 4.5941", "O 1.1667 0.0000 3.4363", "O 3.5723 1.5195 2.2059", "O 2.0360 0.0000 0.3591", "O 2.7030 1.5195 5.2830", "O 5.0319 0.0000 4.2674", "O -0.2929 1.5195 1.3748"], "static_permittivity_in_r2SCAN_xx_yy_zz": [10.2, 10.4, 12.2], "supercells": {"small": {"atoms": 80, "nearest_image_Å": 9.5}, "main": {"atoms": 170, "nearest_image_Å": 12.6, "matrix": [[-2, -2, -1], [-4, 1, 0], [1, -1, -2]], "k_point": [0.23, -0.188, -0.083]}, "large": {"atoms": 340, "nearest_image_Å": 16.3}}}, "notes_on_the_results": {"notes_with_values_in_HSE06_unless_they_name_another_method": ["In HSE06 the host traps a hole by itself, 0.24 eV from the band's edge, so a further one that a defect holds no more than 0.05 eV deeper isn't counted."]}, "run_times": ["search of many r²SCAN relaxations, four at a time, in the small cell, 8 runs (80 to 81 atoms): 843 to 2,921 s each on 16 vCPUs (AMD EPYC).", "r²SCAN relaxation, in the main cell, 26 runs: 52 to 527 s each on 8 vCPUs (AMD EPYC, Intel Xeon).", "HSE06 band edges, in the primitive cell (10 atoms): 16 s on 32 vCPUs (AMD EPYC).", "r²SCAN band edges, in the primitive cell, 2 runs (10 atoms): 4 to 44 s each on 32 vCPUs (AMD EPYC).", "HSE06 relaxation, in the main cell, 16 runs: 7 to 26 s each on one H100.", "r²SCAN relaxation, in the large cell: 58 s on 32 vCPUs (AMD EPYC).", "r²SCAN relaxation, in the large cell, 3 runs: 6 to 17 s each on one H100.", "PBE0 relaxation, in the main cell, 4 runs: 6 to 12 s each on one H100.", "PBE0 band edges, in the primitive cell (10 atoms): 13 s on 32 vCPUs (AMD EPYC)."]}